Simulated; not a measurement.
{"formula": "SiPN3", "space_group": "P2_1", "property": "lattice thermal conductivity", "of": {"temperature_K": 600}, "method": {"name": "the phonons' Boltzmann equation with three-phonon, four-phonon and isotope scattering, and wave-like tunnelling between branches, on forces from r²SCAN", "program": "The DFT code, phono3py 4.13 and FourPhonon 1.3, with our own scripts for the force constants", "known_error": "In our test of r²SCAN near 300 K on 44 crystals that are bonded in three dimensions, it lay typically 13% above single crystals' measured values and 50% above polycrystals', and one in ten was off by a factor of 2."}, "notes": ["The conductivity is a mean over directions, for the perfect lattice as it is at 0 K, whether or not that survives to this temperature.", "The force constants were fitted to the forces in 142 randomly displaced supercells, with Born charges found by perturbation theory with r²SCAN.", "The strongest bonds set the cubic forces' share, which says little of a loosely held atom.", "The carriers' medians are weighted by the heat that each mode carries, and that of the free path needn't be the product of the other two. These medians follow whichever modes still carry the heat, so more scattering can raise them.", "Branches are counted from the lowest at each wavevector.", "The phonons' mesh has 891 wavevectors, and a listed mode's share of the heat is that of all its equivalent wavevectors together. The modes nearest Γ also stand for the longer waves that the mesh misses, so their shares, and those of the lowest frequencies, depend on the mesh.", "Tunnelling between branches is in the conductivity, and is left out of the shares of the heat and of the medians.", "The grains' walls are taken to scatter every phonon. The values by axis within one grain include tunnelling.", "The crystal is taken as perfectly ordered, and any mixing of its elements on one kind of site, as in a solid solution, would usually lower the conductivity, and greatly if their masses differ widely.", "An element's sites are numbered in the order in which the structure lists them.", "Wavevectors q are in the reciprocal axes of the conventional cell.", "The remaining notes are on the crystal's structure and ground state.", "The gap in r²SCAN is typically 20 to 30% too narrow, by our tests."], "values": {"conductivity_W_per_m_K": 44, "conductivity_by_axis_W_per_m_K": {"a": 43, "b": 46, "c": 43}, "principal_conductivities_W_per_m_K": [42, 44, 46], "isotopically_pure_conductivity_W_per_m_K": 44, "conductivity_in_100_nm_grains_W_per_m_K": 21, "conductivity_by_axis_within_one_100_nm_grain_W_per_m_K": {"a": 20, "b": 22, "c": 22}, "frequency_below_which_heat_is_carried_in_100_nm_grains_cm-1": {"50%": 182, "90%": 406}, "percent_of_heat_by_the_lowest_three_branches_in_100_nm_grains": 69, "lattice_thermal_diffusivity_mm2_per_s": 15, "isochoric_heat_capacity_MJ_per_m3_K": 2.99, "heat_carriers": {"median_free_path_nm": 98, "median_speed_km_per_s": 5.8, "median_lifetime_ps": 16, "percent_of_heat_capacity_that_carries_half_the_heat": 0.98}, "frequency_below_which_heat_is_carried_cm-1": {"50%": 126, "90%": 301}, "percent_of_heat_by_frequency_cm-1": {"0 to 50": 7, "50 to 100": 28, "100 to 150": 25, "150 to 200": 18, "200 to 250": 8, "250 to 300": 5, "300 to 350": 3, "350 to 400": 2, "400 to 450": 1, "over 450": 4}, "percent_of_heat_by_branch": {"1": 29, "2": 36, "3": 19, "4": 3, "5": 2, "6": 2, "7 to 30": 9}, "modes_that_carry_the_most_heat": [{"branch": 2, "at": "q = (0, 1/11, 1/9)", "equivalent_wavevectors": 4, "frequency_cm-1": 74, "speed_km_per_s": 7.5, "lifetime_ps": 67, "percent_of_heat": 2.2}, {"branch": 3, "at": "q = (0, 1/11, 0)", "equivalent_wavevectors": 2, "frequency_cm-1": 73, "speed_km_per_s": 11, "lifetime_ps": 58, "percent_of_heat": 2.1}, {"branch": 2, "at": "q = (0, 1/11, 0)", "equivalent_wavevectors": 2, "frequency_cm-1": 45, "speed_km_per_s": 6.3, "lifetime_ps": 170, "percent_of_heat": 2.0}, {"branch": 2, "at": "q = (1/9, 0, 0)", "equivalent_wavevectors": 2, "frequency_cm-1": 53, "speed_km_per_s": 6.7, "lifetime_ps": 120, "percent_of_heat": 2.0}, {"branch": 1, "at": "q = (1/9, 0, 0)", "equivalent_wavevectors": 2, "frequency_cm-1": 50, "speed_km_per_s": 6.1, "lifetime_ps": 120, "percent_of_heat": 1.7}, {"branch": 2, "at": "q = (1/9, 0, −1/9)", "equivalent_wavevectors": 2, "frequency_cm-1": 55, "speed_km_per_s": 6.8, "lifetime_ps": 98, "percent_of_heat": 1.6}, {"branch": 1, "at": "q = (0, 1/11, 0)", "equivalent_wavevectors": 2, "frequency_cm-1": 32, "speed_km_per_s": 5.7, "lifetime_ps": 160, "percent_of_heat": 1.6}, {"branch": 1, "at": "q = (1/9, 0, −1/9)", "equivalent_wavevectors": 2, "frequency_cm-1": 50, "speed_km_per_s": 6.2, "lifetime_ps": 110, "percent_of_heat": 1.6}], "heat_capacity_weighted_anharmonic_linewidth_percent_of_frequency": 0.85, "cubic_forces_at_classical_thermal_displacements_percent_of_harmonic": 15, "four_phonon_percent_of_heat_carrying_phonons_scattering": 9, "tunnelling_percent_of_conductivity": 1}, "structure": {"cell": {"a": 5.252, "b": 4.674, "c": 5.253, "beta": 119.66}, "sites": [["Si", "2a", 0.1746, 0, 0.1754], ["P", "2a", 0.4921, 0.4924, 0.1643], ["N", "2a", 0.1667, 0.3537, 0.0698], ["N", "2a", 0.273, 0.9318, 0.5176], ["N", "2a", 0.4145, 0.8385, 0.0685]], "relaxed_in": "r²SCAN", "starting_structure": "a calculated one from the Materials Project"}, "ground_state": {"method": "r²SCAN", "program": "dft", "energy_above_hull_meV_per_atom": 10, "magnetic_order": "none"}, "notes_on_the_results": {"notes": ["The direction of the lowest principal value lies 24° from the normal to a and b.", "The conductivity would be 10% higher without four-phonon scattering, and 1% lower in the relaxation-time approximation.", "Our own correction for the longest sound waves, which phono3py's mesh samples poorly, gives 13% of the conductivity.", "By the fitted force constants, the lowest optical mode at Γ is 240 cm⁻¹, with 69% of its kinetic energy on N (51% on N2 and 12% on N1), 16% on P and 14% on Si; and the lowest mode of the waves that double the cell, at q = (0, 0, 1/2), is 90 cm⁻¹, moving the atoms mostly along a, with 46% of its kinetic energy on N (23% on N3 and 20% on N1), 28% on P and 25% on Si. A mode can be low because its atoms are heavy, so these shares needn't show which atom is held most loosely.", "A separate calculation of its harmonic spectrum, by frozen waves, found no imaginary mode at its own wavevectors."]}, "run_times": {"this_property": ["Drawing of randomly displaced supercells: 2 s on 4 vCPUs (Intel Xeon).", "r²SCAN single point, 14 runs (50 atoms): from 7 s (12 k-points) to 10 s (16 k-points) on 16 vCPUs (AMD EPYC), summing to 1.9 min.", "r²SCAN single point, 132 runs: from 5 s (30 atoms, 2×2×2 k-mesh) to 17 s (50 atoms, 9 k-points) on 4 vCPUs (AMD EPYC), summing to 24 min.", "r²SCAN DFPT permittivity and Born charges with their ground state (10 atoms, 96 k-points, further k-points of its own for the field's response): 10 s on 16 vCPUs (AMD EPYC).", "phono3py and FourPhonon, phonon Boltzmann transport with three-phonon scattering and randomly sampled four-phonon processes, after a fit of force constants to given forces (10 atoms, 891 three-phonon q-points): 6.2 min on 16 vCPUs (AMD EPYC).", "Together these used 3.8 vCPU-hours."]}}